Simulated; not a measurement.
{"formula": "PbCeWO6", "space_group": "P-31c", "property": "refractive index and optical absorption", "method": {"name": "r²SCAN by independent particles, moved to HSE06's gap, without excitons, local fields, phonons or spin–orbit coupling", "program": "dft", "known_error": "In our tests on 54 crystals with direct gaps over 1.2 eV, it missed the refractive index measured below the gap by 3% on average, while Abbe numbers were about a quarter too high, and absorption near the edge was often only half the measured."}, "notes": ["If p, d or f levels of Pb and W form a band edge, spin–orbit coupling mixes them, which can brighten a weak or forbidden transition, though not one that parity forbids, and can shrink the spread between polarisations. r²SCAN misplaces the f levels of Ce, so the transitions from or to them are unreliable.", "The onsets share the error of HSE06's gap. In our three tests on gaps that end in an empty f level, HSE06 without spin–orbit coupling lay 0 to 1.1 eV above the measured optical gap.", "The remaining notes are on the crystal's structure and ground state.", "The gap in r²SCAN is typically 20 to 30% too narrow, by our tests."], "caution": "Some of these results are doubtful; see the notes after them.", "values": {"refractive_index_at_long_wavelengths": 2.25, "electronic_permittivity": 5.08, "refractive_index_at_589_nm": 2.36, "refractive_index_at_589_nm_by_polarisation": {"across c": 2.42, "along c": 2.23}, "birefringence_at_long_wavelengths": 0.177, "birefringence_at_589_nm": 0.198, "abbe_number": null, "onset_of_direct_absorption_at_1_per_μm_eV": 3.15, "onset_above_band_gap_eV": 0.52, "onset_of_direct_absorption_at_10_per_μm_eV": 3.68, "direct_absorption_at_589_nm_per_μm": 0, "efficiency_of_an_ideal_solar_cell_0.5_μm_thick_by_direct_absorption_percent": 3.1}, "structure": {"cell": {"a": 5.66, "c": 10.058}, "sites": [["Pb", "2b", 0, 0, 0], ["Ce", "2c", "1/3", "2/3", 0.25], ["W", "2d", "2/3", "1/3", 0.25], ["O", "12i", 0.0413, 0.3942, 0.6436]], "relaxed_in": "r²SCAN", "starting_structure": "a calculated one from the Alexandria database"}, "ground_state": {"method": "r²SCAN", "program": "dft", "energy_above_hull_meV_per_atom": 132, "magnetic_order": "none"}, "notes_on_the_results": {"notes": ["Every transition is moved up by 1.31 eV, which makes the least direct gap 2.73 eV, as in HSE06. The band gap in HSE06 is 2.63 eV, and without phonons nothing is absorbed between the two.", "The transition across r²SCAN's least direct gap, at Γ, is forbidden or nearly so: its Kane energy 2|p|²/m is under 0.01 eV. The first transition at that point whose mean Kane energy is 1 eV or more lies 2.93 eV higher.", "Direct absorption that is under 1 per μm, but can still matter in a thick piece, begins at the least direct gap of 2.73 eV.", "Some polarisation reaches 1 per μm at 3.06 eV, and at 3.28 eV all of them do, a spread of 0.22 eV. By axis, it is first reached at 3.28 eV across c and 3.06 eV along c.", "Up to 10 eV, the mean ε₂, smoothed by 0.1 eV, has peaks of 2.2 at 3.9 eV, 7.2 at 5.1 eV and 5.4 at 8.1 eV.", "The mean index rises by 0.0902 from 656 to 486 nm, for an Abbe number of 15.1, which doesn't count, since the crystal absorbs at or near those wavelengths.", "Sunlight (AM1.5G) offers 4.7 mA/cm² above the band gap of 2.63 eV, of which a film 500 nm thick on a mirror, with no reflection at its front, absorbs 1.5 by direct transitions. With only the radiative loss of a perfect absorber with that gap, a film's efficiency would be 3.1%.", "Spin–orbit coupling, which is left out, narrows the least direct gap by 0.14 eV, and may move the onsets by as much."]}, "run_times": {"this_property": ["HSE06 single point with band energies (18 atoms, 75 k-points, bands at 3 k-points): 87 s on 16 vCPUs (Intel Xeon).", "r²SCAN single point with independent-particle optics (18 atoms, 75 k-points, 168 bands, k·p interpolation between the k-points): 85 s on 4 vCPUs (Intel Xeon).", "r²SCAN single point with independent-particle optics (18 atoms, 75 k-points, 1 k-point for the optics, 58 empty bands): 26 s on 4 vCPUs (Intel Xeon).", "Together these used 31 vCPU-minutes."]}}